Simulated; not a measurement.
{"material": "amorphous SiO₂/largely crystalline HfO₂ with an oxide layer of Sr", "family": "dipole layers between amorphous silica and largely crystalline hafnia", "design": {"dopant": "Sr", "codopant": null, "share": 50}, "added_cations_1e14_per_cm2": {"Sr": 7.26}, "method": "Learned potentials made this structure. NEP89 quenched the two films, and PET-MAD relaxed them, and then, with every mass set to 25 u, melted the middle of the stack at 5000 K, held it at 3200 K for 4.5 ps, cooled it to 1400 K in 9 ps and then to 100 K, and relaxed it. r²SCAN at 500 eV (PAW, Γ point, dipole correction) then relaxed it for up to 12 steps, towards 0.12 eV/Å. Atoms tagged 0 stayed where the potentials put them, and those tagged 2 moved as one body. The undoped stacks' and crystalline oxides' values were calculated beforehand in the DFT code, with the same PAW files. A threshold shift is the vacuum step of a blank, which is the same stack with a layer of HfO₂, less this stack's.", "check_against_measurements": "This method missed its check: for six elements, differences between mean shifts were 0.32 V off, where 0.25 was allowed and predicting no change gives 0.44. That supports a large change's direction, and not its size. The other quantities are unchecked. Measured with Sr alone, in other stacks: the most negative of five caps of unknown dose (Kirsch et al., Applied Physics Letters, 2008), whose shifts were 0.25 to 0.6 V in size (Sivasubramani et al., VLSI Symposium 2007).", "limits": "There is no silicon channel, gate metal or fixed charge, and the layer was put at the interface by hand. The potentials have no explicit long-range electrostatics. PET-MAD's energies favour large dipoles more than r²SCAN's do, so it probably exaggerates differences between layers. The slab's free faces can set its gap. The melt's height is fixed by an assumed volume for each oxide, which the added thickness mostly repeats.", "note": "This is one small glass. Its step scatters from glass to glass by 0.6 to 1.2 V, depending on the layer, so only the mean of many is a prediction. A state's shares are as the DFT code divides it among the atoms, and another division would give other shares.", "zero_of_the_shifts": "The blank only adds HfO₂ to HfO₂, which should shift nothing, yet its vacuum step lies 0.26 ± 0.05 V from that of the stack with no layer, for an unknown cause. So the zero of these shifts is unsure by about that much, and those from the blank were mostly more negative than the measured ones.", "threshold_shift_of_all_cells_V": {"mean": -1.185, "standard_error": 0.085, "cells": 127, "mean_from_the_stack_with_no_layer": -0.909}, "r2SCAN": {"vacuum_step_hafnia_less_silica_eV": -0.358, "slab_gap_eV": 3.995, "highest_filled_state_shares": {"O": 0.94, "Si": 0.0, "Hf": 0.04, "Sr": 0.02}, "lowest_empty_state_shares": {"O": 0.4, "Si": 0.0, "Hf": 0.6, "Sr": 0.0}, "threshold_shift_V": -1.323, "largest_force_left_eV_per_angstrom": 0.073, "dopants": {"Sr": {"effective_coordination_number": 5.47, "oxygen_bond_angstrom": 2.511, "share_of_its_oxygens_on_Si": 0.57, "share_of_its_oxygens_on_Hf": 0.62}}, "Si_O_Si_bridges": 41, "oxygens_on_one_Si": 14, "O_O_bonds": 0}, "structure_from_the_learned_potentials": {"cell_angstrom": [10.5, 10.5, 29.0], "elements": "O O Si O O Si O Si Si O O O Si O O O O O O O O O O Si O O O O O Si Si O Si Si O O O O Si O O O O Si Si O Si Si Si O O Si Si O Si O O O Si O O O Si O Si O O Si O O O Si O O Hf O O O Hf O Hf O O O O O O Hf O O Hf O O O O O Hf O Hf O Hf O Hf O Hf Hf O Hf Hf Hf O Hf O O Hf O O Hf O Hf O Hf O O O O O O O O Hf Hf O Hf O O O O Hf O Hf O O O Sr O Sr Sr Sr O Sr Sr O O Sr O Sr O O O", "tags": "1011100100000111101111000110011001011110001000101000001011010010000110101212212112111221121111211222112222122221212121221122122111121112222112121111111111111111", "positions_angstrom": [[6.781, 7.562, 11.492], [4.267, 9.809, 8.913], [2.805, 10.308, 9.486], [7.92, 3.346, 16.609], [8.575, 9.507, 10.934], [1.011, 0.326, 6.866], [6.202, 9.382, 6.993], [8.189, 1.535, 13.476], [4.406, 6.244, 7.335], [1.91, 1.123, 5.765], [3.037, 5.492, 7.726], [6.726, 3.792, 5.305], [10.164, 8.204, 6.753], [1.1, 6.492, 10.129], [8.882, 0.068, 13.248], [2.843, 1.182, 10.283], [0.368, 0.308, 11.497], [7.624, 4.59, 7.723], [5.111, 4.9, 12.982], [9.349, 2.512, 14.057], [3.672, 8.91, 15.685], [2.304, 9.204, 10.634], [8.337, 10.475, 7.984], [10.288, 6.881, 9.295], [7.386, 8.302, 9.032], [1.93, 4.091, 9.474], [5.759, 9.723, 12.797], [5.408, 3.419, 7.587], [9.9, 5.67, 8.289], [7.941, 4.591, 15.561], [5.924, 8.156, 12.885], [10.489, 1.35, 7.572], [3.357, 1.663, 6.291], [1.856, 5.189, 10.756], [8.288, 2.269, 6.652], [2.243, 2.931, 18.56], [3.322, 5.665, 11.21], [4.815, 2.491, 14.035], [7.903, 8.117, 10.502], [9.252, 4.658, 5.801], [2.946, 2.609, 7.572], [0.332, 9.541, 6.14], [6.822, 7.485, 14.032], [2.288, 4.052, 7.901], [7.985, 3.82, 6.333], [8.599, 2.178, 9.287], [7.888, 2.937, 10.634], [4.647, 9.438, 7.372], [1.511, 9.638, 11.981], [0.233, 6.815, 6.118], [1.908, 10.267, 8.09], [6.268, 4.406, 8.576], [8.918, 1.454, 7.89], [4.84, 5.424, 5.969], [5.362, 3.964, 14.319], [10.433, 8.205, 8.368], [2.31, 10.118, 13.284], [6.523, 3.658, 10.01], [7.622, 9.087, 7.647], [9.096, 7.002, 10.428], [4.16, 0.255, 6.519], [5.475, 5.844, 8.543], [9.648, 9.852, 12.068], [4.175, 7.852, 7.125], [10.364, 5.351, 6.757], [8.543, 8.26, 6.594], [1.026, 4.237, 6.9], [3.845, 5.923, 12.749], [4.454, 7.424, 12.78], [4.233, 2.712, 5.375], [7.473, 1.949, 11.951], [5.255, 3.833, 5.99], [8.98, 8.325, 16.666], [6.831, 0.924, 23.634], [8.732, 6.115, 19.732], [6.834, 4.423, 23.644], [1.58, 0.922, 23.635], [1.042, 5.167, 16.345], [2.876, 9.664, 23.266], [9.255, 5.327, 14.876], [10.127, 6.728, 16.161], [9.601, 2.671, 21.875], [5.318, 0.999, 20.1], [0.259, 0.682, 19.846], [5.629, 9.78, 17.714], [9.273, 7.923, 23.687], [6.879, 6.17, 21.683], [6.003, 4.579, 17.726], [4.725, 4.416, 19.969], [6.876, 9.673, 21.677], [4.004, 2.491, 19.509], [5.184, 2.721, 17.958], [2.349, 5.72, 18.711], [8.964, 3.941, 11.147], [6.88, 2.68, 21.681], [4.973, 6.266, 17.925], [0.864, 4.512, 18.286], [1.628, 6.168, 21.683], [2.878, 2.667, 23.268], [6.832, 7.925, 23.636], [9.267, 9.211, 18.387], [9.878, 6.081, 18.058], [8.127, 9.67, 23.261], [4.348, 9.666, 21.875], [0.214, 0.921, 22.161], [8.129, 2.669, 23.265], [10.344, 2.703, 17.512], [8.128, 6.17, 23.268], [2.877, 6.165, 23.27], [0.213, 7.92, 22.162], [4.021, 7.917, 23.693], [1.99, 9.713, 15.33], [4.026, 4.416, 23.695], [10.232, 4.49, 20.028], [5.462, 7.918, 22.165], [7.368, 1.194, 14.85], [4.35, 6.168, 21.882], [9.0, 1.577, 16.176], [1.58, 7.917, 23.638], [0.217, 4.421, 22.165], [7.042, 4.123, 14.272], [1.287, 1.239, 17.716], [9.273, 0.918, 23.686], [9.6, 9.672, 21.869], [0.075, 8.118, 19.983], [4.021, 0.912, 23.688], [1.63, 2.677, 21.682], [5.36, 7.859, 20.134], [4.963, 4.515, 15.791], [3.117, 8.293, 19.242], [4.762, 9.659, 19.362], [5.467, 4.42, 22.169], [0.802, 9.646, 17.792], [3.947, 6.375, 19.635], [2.656, 0.933, 16.31], [4.353, 2.67, 21.881], [1.626, 9.668, 21.679], [9.276, 4.419, 23.689], [5.462, 0.918, 22.163], [2.756, 5.62, 13.868], [1.562, 9.457, 19.646], [1.584, 4.42, 23.643], [8.498, 0.501, 17.816], [9.601, 6.17, 21.879], [3.138, 6.49, 16.106], [0.221, 8.656, 12.424], [4.642, 1.091, 12.102], [1.003, 3.898, 14.231], [8.567, 2.44, 19.562], [0.207, 0.678, 15.852], [6.457, 7.971, 16.387], [0.544, 2.436, 10.482], [7.462, 4.722, 19.155], [2.997, 0.474, 19.134], [8.067, 5.69, 12.617], [1.111, 4.325, 11.858], [5.077, 0.973, 16.046], [7.297, 5.726, 16.505], [8.033, 7.873, 19.186], [1.052, 7.901, 15.516]]}, "structure_after_r2SCAN": {"cell_angstrom": [10.5, 10.5, 29.0], "elements": "O O Si O O Si O Si Si O O O Si O O O O O O O O O O Si O O O O O Si Si O Si Si O O O O Si O O O O Si Si O Si Si Si O O Si Si O Si O O O Si O O O Si O Si O O Si O O O Si O O Hf O O O Hf O Hf O O O O O O Hf O O Hf O O O O O Hf O Hf O Hf O Hf O Hf Hf O Hf Hf Hf O Hf O O Hf O O Hf O Hf O Hf O O O O O O O O Hf Hf O Hf O O O O Hf O Hf O O O Sr O Sr Sr Sr O Sr Sr O O Sr O Sr O O O", "tags": "1011100100000111101111000110011001011110001000101000001011010010000110101212212112111221121111211222112222122221212121221122122111121112222112121111111111111111", "positions_angstrom": [[6.87, 7.743, 11.496], [4.267, 9.809, 8.913], [2.814, 10.336, 9.477], [8.312, 3.609, 16.459], [8.747, 9.589, 10.814], [1.011, 0.326, 6.866], [6.202, 9.382, 6.993], [8.361, 1.638, 13.376], [4.406, 6.244, 7.335], [1.91, 1.123, 5.765], [3.037, 5.492, 7.726], [6.726, 3.792, 5.305], [10.164, 8.204, 6.753], [1.125, 6.506, 10.102], [8.891, 0.088, 13.172], [2.861, 1.223, 10.247], [0.458, 0.389, 11.509], [7.624, 4.59, 7.723], [5.461, 5.171, 12.79], [9.62, 2.568, 13.774], [4.007, 9.336, 15.616], [2.317, 9.231, 10.608], [8.337, 10.475, 7.984], [10.288, 6.881, 9.295], [7.386, 8.302, 9.032], [1.955, 4.102, 9.476], [5.828, 9.915, 12.716], [5.408, 3.419, 7.587], [9.9, 5.67, 8.289], [8.288, 4.825, 15.391], [5.969, 8.348, 12.836], [10.489, 1.35, 7.572], [3.357, 1.663, 6.291], [1.957, 5.245, 10.724], [8.288, 2.269, 6.652], [2.698, 3.345, 18.316], [3.457, 5.722, 11.072], [5.056, 2.782, 13.848], [7.977, 8.225, 10.479], [9.252, 4.658, 5.801], [2.946, 2.609, 7.572], [0.332, 9.541, 6.14], [6.827, 7.669, 14.0], [2.288, 4.052, 7.901], [7.985, 3.82, 6.333], [8.599, 2.178, 9.287], [7.922, 3.012, 10.591], [4.647, 9.438, 7.372], [1.608, 9.722, 11.978], [0.233, 6.815, 6.118], [1.908, 10.267, 8.09], [6.268, 4.406, 8.576], [8.918, 1.454, 7.89], [4.84, 5.424, 5.969], [5.654, 4.23, 14.157], [10.433, 8.205, 8.368], [2.473, 10.281, 13.192], [6.515, 3.662, 9.999], [7.622, 9.087, 7.647], [9.122, 7.055, 10.423], [4.16, 0.255, 6.519], [5.475, 5.844, 8.543], [9.737, 9.919, 12.033], [4.175, 7.852, 7.125], [10.364, 5.351, 6.757], [8.543, 8.26, 6.594], [1.026, 4.237, 6.9], [4.07, 6.039, 12.572], [4.509, 7.603, 12.632], [4.233, 2.712, 5.375], [7.597, 2.032, 11.899], [5.255, 3.833, 5.99], [9.454, 8.624, 16.372], [7.432, 1.337, 23.333], [9.192, 6.446, 19.502], [7.435, 4.837, 23.343], [2.181, 1.335, 23.334], [1.46, 5.476, 16.089], [3.477, 10.078, 22.964], [9.596, 5.498, 14.645], [10.525, 6.953, 15.862], [10.202, 3.085, 21.574], [5.88, 1.421, 19.822], [0.868, 1.126, 19.538], [6.176, 10.186, 17.495], [9.874, 8.337, 23.386], [7.48, 6.584, 21.381], [6.381, 4.922, 17.557], [5.236, 4.821, 19.632], [7.477, 10.087, 21.376], [4.47, 2.855, 19.27], [5.586, 3.054, 17.699], [2.822, 6.155, 18.423], [8.983, 4.085, 10.997], [7.481, 3.094, 21.379], [5.42, 6.671, 17.655], [1.355, 4.925, 18.037], [2.229, 6.581, 21.381], [3.479, 3.081, 22.967], [7.433, 8.338, 23.335], [9.818, 9.464, 18.094], [10.333, 6.455, 17.798], [8.728, 10.084, 22.96], [4.949, 10.08, 21.574], [0.815, 1.335, 21.86], [8.73, 3.083, 22.964], [10.768, 3.107, 17.222], [8.729, 6.584, 22.966], [3.478, 6.579, 22.969], [0.814, 8.334, 21.86], [4.622, 8.331, 23.391], [2.268, 10.021, 15.306], [4.627, 4.83, 23.393], [10.727, 4.881, 19.764], [6.063, 8.332, 21.864], [7.63, 1.429, 14.811], [4.952, 6.582, 21.581], [9.353, 1.845, 16.0], [2.181, 8.331, 23.336], [0.818, 4.834, 21.864], [7.341, 4.302, 14.15], [1.705, 1.699, 17.496], [9.874, 1.332, 23.385], [10.2, 10.085, 21.568], [0.636, 8.558, 19.672], [4.622, 1.326, 23.387], [2.232, 3.091, 21.38], [5.91, 8.251, 19.84], [5.303, 4.832, 15.614], [3.657, 8.708, 19.016], [5.308, 10.071, 19.131], [6.068, 4.834, 21.868], [1.389, 10.016, 17.445], [4.432, 6.8, 19.368], [2.973, 1.42, 16.013], [4.954, 3.084, 21.58], [2.227, 10.082, 21.377], [9.877, 4.832, 23.387], [6.063, 1.332, 21.861], [3.071, 5.625, 13.729], [2.119, 9.887, 19.336], [2.184, 4.834, 23.342], [9.038, 0.777, 17.672], [10.202, 6.584, 21.577], [3.574, 6.822, 15.818], [0.314, 8.737, 12.433], [4.659, 1.248, 12.052], [1.378, 3.91, 14.24], [9.057, 2.818, 19.294], [0.559, 1.03, 15.603], [6.933, 8.304, 16.288], [0.51, 2.557, 10.604], [7.928, 5.071, 18.919], [3.56, 0.893, 18.844], [8.19, 5.843, 12.506], [1.257, 4.409, 11.874], [5.35, 1.24, 15.855], [7.697, 6.004, 16.302], [8.549, 8.212, 18.934], [1.449, 8.145, 15.274]]}, "run_times": ["melt and quench of 2 cells with the learned potential PET-MAD, 64 runs (160 atoms): 2,060 to 5,392 s each on 4 vCPUs (AMD EPYC, Intel Xeon).", "r²SCAN relaxation, 127 runs (160 atoms): 83 to 706 s each on 16 vCPUs (AMD EPYC, Intel Xeon).", "HSE06 single point, 4 runs (160 atoms): 406 to 810 s each on 16 vCPUs (AMD EPYC, Intel Xeon)."]}